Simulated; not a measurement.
{"formula": "Ca5In2Ga2", "space_group": "Cmce", "property": "relaxed structure and formation energy", "method": {"name": "r²SCAN", "program": "dft", "known_error": "On alloys and other crystals with few anions or none in our tests, it missed measured formation enthalpies by 0.05 eV per atom and volumes by 1.5% on average. Its competing phases and elements may have used any of our builds. Put on one zero, their energies agreed within 0.13 meV per atom in nine of ten, but about one magnetic run in fifty ended in another state."}, "notes": ["The hull is built from a list of measured and predicted phases of these elements, in the same method. Most of those were relaxed by a learned potential and then loosely by DFT, which in a few left the potential's cell as it was.", "The states at the Fermi level are averaged over about 0.1 eV.", "A label such as Ca1 counts that element's sites, in the structure's order.", "The formation energy is relative to fcc Ca, tetragonal In and α-Ga.", "Our list of phases has no other structure of this formula, so none was compared."], "structure": {"cell": {"a": 16.989, "b": 8.2, "c": 7.597}, "sites": [["Ca", "4a", 0, 0, 0], ["Ca", "16g", 0.1316, 0.1897, 0.3158], ["In", "8d", 0.2202, 0, 0], ["Ga", "8f", 0, 0.119, 0.5941]], "relaxed_in": "r²SCAN", "before_relaxation": {"source": "a calculated one from the Alexandria database", "space_group": "Cmce", "cell": {"a": 17.241, "b": 8.306, "c": 7.467}, "sites": [["Ca", "4a", 0, 0, 0], ["Ca", "16g", 0.1325, 0.1933, 0.3125], ["In", "8d", 0.2235, 0, 0], ["Ga", "8f", 0, 0.1249, 0.5893]]}}, "values": {"formation_energy_eV_per_atom": -0.433, "energy_above_hull_meV_per_atom": 95, "cohesive_energy_eV_per_atom": 2.75, "band_gap_eV": 0.0, "states_at_fermi_level_per_eV_per_atom": 0.52, "unenhanced_sommerfeld_coefficient_mJ_per_K2_per_mol_of_atoms": 1.22, "density_g_per_cm3": 3.57, "volume_Å3_per_atom": 29.4, "magnetic_order": "none", "dimensions_of_bonding": 3, "is_polar": false, "nearest_neighbours_Å": {"Ga–Ga": 2.42, "Ca–Ga": 3.13, "Ca–In": 3.23}, "neighbours": {"Ca1": "4 Ga (2 at 3.20 and 2 at 3.23 Å), 8 Ca (4 at 3.63 and 4 at 3.67 Å) and 2 In at 3.74 Å", "Ca2": "3 Ga (1 at 3.13, 1 at 3.21 and 1 at 3.45 Å), 3 In (1 at 3.23 and 2 at 3.27 Å) and 4 Ca (1 at 3.63, 1 at 3.67 and 2 at 3.93 Å)", "In": "7 Ca (2 at 3.23, 4 at 3.27 and 1 at 3.74 Å)", "Ga": "1 Ga at 2.42 Å and 8 Ca at 3.13 to 3.45 Å"}, "shortest_distances_of_other_pairs_Å": {"In–In": 3.93}, "lowest_mixture_of_other_formulas": [{"formula": "Ca5InGa2", "space_group": "I4/mcm", "share_of_atoms": 0.37, "formation_energy_eV_per_atom": -0.48, "structure_is_from": "Alexandria"}, {"formula": "CaIn", "space_group": "I4/mmm", "share_of_atoms": 0.352, "formation_energy_eV_per_atom": -0.586, "structure_is_from": "the Materials Project"}, {"formula": "Ca8Ga7", "space_group": "P2_13", "share_of_atoms": 0.278, "formation_energy_eV_per_atom": -0.519, "structure_is_by_analogy": true}], "energy_above_that_mixture_meV_per_atom": 95}, "notes_on_the_results": {"notes": ["DFT reaches this structure both by itself and after a learned potential has taken the relaxation's first steps. No distortion of lower symmetry was looked for, except any that an order of spins or orbitals brings, so the crystal may be unstable against one.", "No moments survive from a start with parallel spins."]}, "run_times": {"relaxation_and_ground_state": ["The learned potential PET-MAD, first guess at the structure, which DFT may not use (18 atoms): 20 s on 4 vCPUs (AMD EPYC).", "r²SCAN single point, 3 runs (18 atoms): from 26 s (90 k-points, light settings) to 77 s (16 k-points, spin-polarised) on 4 vCPUs (Intel Xeon), summing to 2.4 min.", "r²SCAN single point, 2 runs (18 atoms): 9 s (90 k-points, spin-polarised, light settings) and 21 s (200 k-points) on 16 vCPUs.", "r²SCAN relaxation, 2 runs (18 atoms): 15 s (36 k-points, 4 steps) and 32 s (90 k-points, 8 steps) on 16 vCPUs (Intel Xeon).", "r²SCAN single point with band energies (18 atoms, 90 k-points, bands at 96 k-points): 48 s on 16 vCPUs (Intel Xeon).", "Together these used 44 vCPU-minutes."]}}